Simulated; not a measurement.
{"formula": "LiAg2Bi3S6", "space_group": "C2/m", "property": "orbital make-up of the electronic states", "method": {"name": "r²SCAN, with Löwdin's projections of the states", "program": "our DFT code", "known_error": "In our tests on 61 crystals, our DFT code and VASP agreed within 0.05 eV on a centre and 1 point on a share nine times in ten, but another choice of orbitals often changes a share by 10 to 60% of itself, and typically moves a centre by 0.1 eV, or by 0.3 for an early metal's d and 0.7 for a metal's p."}, "notes": ["Our DFT code projects the states on free atoms' orbitals, made orthogonal by Löwdin's method, and our own script averages over energy, so counts and shares are approximate.", "A shell's centre is the mean energy of the middle 80% of its filled states, over all its element's atoms, and its marks are the means around their 10% and 90% points. Its count includes its share of the bonds, so a formally empty shell has one too.", "Energies are from the valence-band top, and states are counted down to −12 eV, or −17 for Bi 6s, Bi 6p and S 3p. A shell may have gaps between its marks, so its centre is a mean and needn't be a level. Weight in a distant band can pull a mark far out, and the centre too.", "The shares of the highest filled and the lowest empty state are means over any states that are degenerate with them. Those within 0.3 eV can differ, since a flatter band nearby can outweigh that state.", "The rest of the states lies in shells that aren't named, such as most elements' outer s, or in no orbital, as between the atoms. Most metals' empty p shells aren't projected on, so their neighbours' counts and shares take in part of that weight.", "These states are calculated without spin–orbit coupling, which would split Bi 6p.", "The remaining notes are on the crystal's structure and ground state.", "r²SCAN puts Cu's and Ag's filled d levels too high, so such a compound's gap is typically 0.6 to 1.1 eV too narrow, and can close.", "With spin–orbit coupling a gap in r²SCAN is usually too narrow, so it needn't be nearer the real one than the gap without."], "values": {"filled_shells": {"Ag 4d": {"electrons_per_atom": 9.9, "centre_eV": -3.34, "lower_mark_eV": -4.5, "upper_mark_eV": -1.8}, "Bi 6s": {"electrons_per_atom": 2.0, "centre_eV": -10.47, "lower_mark_eV": -14.1, "upper_mark_eV": -3.3}, "Bi 6p": {"electrons_per_atom": 2.2, "centre_eV": null, "lower_mark_eV": null, "upper_mark_eV": -1.9}, "S 3p": {"electrons_per_atom": 4.8, "centre_eV": -2.96, "lower_mark_eV": -5.3, "upper_mark_eV": -1.0}}, "shares_within_0.3_eV_of_the_valence_band_top_percent": {"S 3p": 69, "Ag 4d": 17, "Bi 6s": 9, "Bi 6p": 3, "the rest": 3}, "shares_within_0.3_eV_of_the_conduction_band_bottom_percent": {"Bi 6p": 62, "S 3p": 9, "Ag 4d": 1, "the rest": 28}, "shares_of_the_highest_filled_state_percent": {"S 3p": 69, "Ag 4d": 18, "Bi 6s": 9, "Bi 6p": 2, "the rest": 2}, "shares_of_the_lowest_empty_state_percent": {"Bi 6p": 65, "Ag 4d": 1, "S 3p": 1, "the rest": 34}}, "structure": {"cell": {"a": 17.256, "b": 4, "c": 7.82, "beta": 101.2}, "sites": [["Li", "2a", 0, 0, 0], ["Ag", "4i", 0.3331, 0, 0.6724], ["Bi", "2c", 0, 0, 0.5], ["Bi", "4i", 0.3339, 0, 0.1696], ["S", "4i", 0.1608, 0, 0.081], ["S", "4i", 0.167, 0, 0.5703], ["S", "4i", 0.4971, 0, 0.2418]], "relaxed_in": "r²SCAN", "starting_structure": "a calculated one from the Alexandria database"}, "ground_state": {"method": "r²SCAN", "program": "our DFT code", "energy_above_hull_meV_per_atom": 8, "magnetic_order": "none"}, "notes_on_the_results": {"notes": ["Part of Bi 6p lies far down, among the s bands, which pull its lower mark down to −12.7 eV, and can pull its centre too, which comes out at −4.89 eV, so neither is given as a value."]}, "run_times": {"this_property": ["Our DFT code, r²SCAN single point with density of states (12 atoms, 256 k-points, 1,568-point k-mesh for the density of states): 54 s on 16 vCPUs (Intel Xeon)."]}}